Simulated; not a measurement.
{"formula": "SmBO3", "space_group": "P-1", "property": "refractive index and optical absorption", "method": {"name": "r²SCAN by independent particles, moved to HSE06's gap, without excitons, local fields, phonons or spin–orbit coupling", "program": "our DFT code"}, "notes": ["Local fields, which are strong in a molecule or a molecular ion, would lower the index most along its bonds, and can halve the birefringence. The 4f electrons of Sm are held in the core, so every transition from or to them is missing, and the real crystal can absorb light below these onsets.", "The onsets share the error of HSE06's gap. In our tests on 19 crystals other than halides to which it gave over 6 eV, HSE06 missed the measured gap, mostly an edge of absorption, by 0.65 eV on average, and was usually too narrow.", "The remaining notes are on the crystal's structure and ground state.", "A measured crystal that otherwise matches it is reported with a distortion to a lower symmetry, which the calculated one lacks.", "A real form can lie above another if it is made at high pressure or temperature. DFT can also misrank two forms, as r²SCAN puts rutile above anatase, and hcp Co above bcc.", "Sm is calculated as trivalent, with its 4f electrons held in the core, so their moment and levels are left out. Its PAW file is pslibrary's, regenerated with an added f projector that was set by agreement with VASP.", "The gap in r²SCAN is usually too narrow, but the 4f levels that are left out, above all Pr's and Tb's, can really lie inside a wide gap, and make the real one narrower still."], "caution": "The crystal's structure or ground state is in some doubt; see the notes after the results.", "structure": {"cell": {"a": 6.234, "b": 6.487, "c": 6.492, "alpha": 93.09, "beta": 107.9, "gamma": 107.44}, "sites": [["Sm", "2i", 0.0589, 0.3455, 0.271], ["Sm", "2i", 0.4377, 0.2178, 0.8133], ["B", "2i", 0.0228, 0.7861, 0.2405], ["B", "2i", 0.4906, 0.2712, 0.2763], ["O", "2i", 0.0305, 0.0262, 0.7706], ["O", "2i", 0.0892, 0.3636, 0.6464], ["O", "2i", 0.1499, 0.7169, 0.1281], ["O", "2i", 0.3752, 0.3845, 0.1279], ["O", "2i", 0.3781, 0.8343, 0.7971], ["O", "2i", 0.4541, 0.2662, 0.4708]], "relaxed_in": "r²SCAN", "starting_structure": "a calculated one from the Materials Project"}, "values": {"refractive_index_at_long_wavelengths": 1.81, "electronic_permittivity": 3.28, "refractive_index_at_589_nm": 1.83, "refractive_index_at_589_nm_by_polarisation": {"at 62° from a": 1.77, "at 32° from b": 1.85, "at 30° from a": 1.87}, "birefringence_at_long_wavelengths": 0.103, "birefringence_at_589_nm": 0.108, "abbe_number": 59, "onset_of_direct_absorption_at_1_per_μm_eV": 7.16, "onset_above_band_gap_eV": 0.19, "onset_of_direct_absorption_at_10_per_μm_eV": 7.62, "direct_absorption_at_589_nm_per_μm": 0, "efficiency_of_an_ideal_solar_cell_0.5_μm_thick_by_direct_absorption_percent": 0.0}, "ground_state": {"method": "r²SCAN", "program": "our DFT code", "energy_above_hull_meV_per_atom": 10, "magnetic_order_without_4f_moments": "none"}, "notes_on_the_results": {"notes": ["Every transition is moved up by 1.10 eV, which makes the least direct gap 7.10 eV, as in HSE06. The band gap in HSE06 is 6.97 eV, and without phonons nothing is absorbed between the two.", "The transition across r²SCAN's least direct gap, at Γ, is weak: its Kane energy 2|p|²/m is 0.22 eV, as a mean over polarisations. The first transition at that point whose mean Kane energy is 1 eV or more lies 0.70 eV higher.", "The polarisations' onsets lie close together: their spread, from where one reaches 1 per μm to where all do, is 0.05 eV.", "Up to 14 eV, the mean ε₂, smoothed, has a peak of 4.8 at 10.7 eV.", "The remaining notes are on the crystal's structure and ground state.", "The crystal lies 10 meV per atom above another structure of this formula, one built by analogy with a form of GdBO₃, in space group C2/c."], "on_the_method": {"known_error": "We have no test with 4f electrons held in the core, and in our tests on 54 other crystals with direct gaps over 1.2 eV, it missed the refractive index measured below the gap by 3% on average."}}, "run_times": {"this_property": ["Our DFT code, HSE06 single point with band energies (20 atoms, 3×3×3 k-mesh, bands at 10 k-points): 3.0 min on 16 vCPUs (AMD EPYC).", "Our DFT code, r²SCAN single point with independent-particle optics, 2 runs (20 atoms, 96 k-points): 12 s (1 k-point for the optics, 59 empty bands) and 2.5 min (78 empty bands) on 16 vCPUs (AMD EPYC).", "Together these used 92 vCPU-minutes."]}}